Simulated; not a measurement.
{"formula": "Na2CoCuH6", "space_group": "P-3m1", "property": "electric field gradients and quadrupole couplings", "method": {"name": "r²SCAN", "program": "dft", "known_error": "In our tests on 74 crystals, 83 quadrupole couplings of various elements lay typically 10% from the measured ones, and within 25% four times in five, though small ones can be far off."}, "notes": ["The gradients are for atoms at rest. Vzz is the tensor's principal value of largest size. A coupling is the size of eQVzz/h, for the isotope's tabulated quadrupole moment Q (Stone, IAEA, INDC(NDS)-0833, 2021).", "Our tests had no ²H."], "structure": {"cell": {"a": 4.999, "c": 4.649}, "sites": [["Na", "2d", "1/3", "2/3", 0.1898], ["Co", "1a", 0, 0, 0], ["Cu", "1b", 0, 0, 0.5], ["H", "6i", 0.1431, 0.8569, 0.7972]], "relaxed_in": "r²SCAN", "starting_structure": "a calculated one from the Alexandria database"}, "values": {"sites": {"Na": {"Vzz_1e21_V_per_m2": 1.2, "asymmetry": 0.0, "isotope": "23Na", "quadrupole_coupling_size_MHz": 3.01, "highest_NQR_line_MHz": 1.51}, "Co": {"Vzz_1e21_V_per_m2": 1.97, "asymmetry": 0.0, "isotope": "59Co", "quadrupole_coupling_size_MHz": 20.1, "highest_NQR_line_MHz": 4.3}, "Cu": {"Vzz_1e21_V_per_m2": -10.5, "asymmetry": 0.0, "Vzz_axis": "along c", "isotope": "63Cu", "quadrupole_coupling_size_MHz": 55.9, "highest_NQR_line_MHz": 27.9}, "H": {"Vzz_1e21_V_per_m2": 0.85, "asymmetry": 0.3, "isotope": "2H", "quadrupole_coupling_size_MHz": 0.059, "highest_NQR_line_MHz": 0.048}}}, "ground_state": {"method": "r²SCAN", "program": "dft", "energy_above_hull_meV_per_atom": 0, "magnetic_order": "none"}, "notes_on_the_results": {"notes": ["By Löwdin's projections, Cu's d orbitals hold 9.79 electrons, and dxy + dx²−y² − (dxz + dyz)/2 − dz² is +0.06, with z along the axis of Vzz. These counts move charge from anions to cations, so they compare only between sites with like neighbours, and to about 0.03 electron. A positive imbalance makes Vzz more positive, but uneven p orbitals, which aren't counted, often outweigh it.", "The remaining notes are on the crystal's structure and ground state.", "At its size, the gap in r²SCAN is typically 20 to 40% too narrow, by our tests, and can be under half the real one."]}, "run_times": {"this_property": ["r²SCAN single point with electric field gradients (10 atoms, 486 k-points): 5 s on 4 vCPUs (AMD EPYC).", "r²SCAN single point (10 atoms, 486 k-points): 22 s on 4 vCPUs (Intel Xeon).", "Together these used 1.8 vCPU-minutes."]}}